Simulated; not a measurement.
{"material": "amorphous Si₀.₇Hf₀.₃O₂ on GaN", "family": "amorphous insulators on GaN and silicon carbide", "design": {"channel": "GaN", "host": "Si", "guest": "Hf", "share": 0.3, "nitrogen": 0}, "what": "one periodic stack of amorphous Si₀.₇Hf₀.₃O₂ and GaN(0001), with two interfaces", "formula": "Ga120Hf12H18N120O89Si28", "method": "Quenched from the melt with the learned potential PET-MAD, and partly relaxed in r²SCAN with the channel's inner planes held. The barriers use this stack's line-up, HSE06 edges for the channel, and dielectric-dependent PBE0 edges for the vibrating glass. The channel is two mirrored halves, whose backs are capped with hydrogen and face each other across a gap.", "check_against_measurements": {"summary": "Barriers for holes were compared with 18 photoemission values from three groups, mostly of simple oxides on GaN. A change of insulator within one group's values was 0.63 eV off, against 1.03 eV for predicting no change, but among the metal oxides alone it was hardly better than predicting no change. Barriers for electrons failed the same check (1.6 eV off, no better than no change), and oxynitrides, the interface's own dipole and the other properties are unchecked.", "properties": {"barrier for holes": {"bar": "missed, with an error in a change of 0.63 eV, where 0.5 was allowed and predicting no change gives 1.03", "least_change_taken_as_resolved": "0.65 eV"}}, "failed": {"barrier for electrons": "an error in a change of 1.63 eV, against a bar of 0.50 and 1.60 for predicting no change"}}, "caveats": ["The hybrid's gaps of these glasses can miss those of real films by about 2 eV either way. Silica's is 9.9 eV against a measured 8.9 (Afanas'ev and Stesmans, 2000), and MgO's barriers on GaN are 2.3 eV for holes and 0.1 for electrons, against a measured 1.2 and 2.8 (Supardan and colleagues, 2019)."], "caution": "Some of these results are doubtful; see the notes after them.", "against_photoemission": "This very pair wasn't compared. In the check's SiO₂ on GaN, the barrier for holes is within 0.1 eV of the median of 2 series of measurements (whose values span 1.2 eV). This design may miss by another amount.", "quench_ps": 13.8, "barriers_ev": {"electrons": 3.805, "holes": 1.487}, "r2scan_gap_at_one_k_point_ev": 2.048, "largest_force_left_ev_angstrom": 0.094, "structure_from_learned_potential": {"lattice_angstrom": [[9.567, 5.524, 0.0], [-9.567, 5.524, 0.0], [0.0, 0.0, 46.601]], "sites_fractional": [["Ga", 0.996, 0.4982, 0.6056], ["Ga", 0.1636, 0.8305, 0.6005], ["Ga", 0.9965, 0.9976, 0.6075], ["Ga", 0.1649, 0.3298, 0.6002], ["Ga", 0.3298, 0.661, 0.5987], ["Ga", 0.3216, 0.1608, 0.6006], ["Ga", 0.4986, 0.5014, 0.6004], ["Ga", 0.6664, 0.8303, 0.6014], ["Ga", 0.4927, 0.9902, 0.5991], ["Ga", 0.6552, 0.3244, 0.6024], ["Ga", 0.834, 0.6663, 0.6025], ["Ga", 0.8354, 0.1656, 0.6029], ["N", 0.1595, 0.6623, 0.588], ["N", 0.3286, 0.9948, 0.5868], ["N", 0.156, 0.1569, 0.5876], ["N", 0.3321, 0.4982, 0.5863], ["N", 0.4993, 0.8295, 0.5871], ["N", 0.4937, 0.3281, 0.5888], ["N", 0.6695, 0.6643, 0.5873], ["N", 0.8343, 0.9994, 0.5893], ["N", 0.6622, 0.1621, 0.5901], ["N", 0.8247, 0.4917, 0.5905], ["N", 0.9995, 0.834, 0.5893], ["N", 0.9992, 0.3367, 0.589], ["Ga", 0.1648, 0.6657, 0.5462], ["Ga", 0.3322, 0.9991, 0.5455], ["Ga", 0.164, 0.1641, 0.5464], ["Ga", 0.3332, 0.4995, 0.5453], ["Ga", 0.5007, 0.8327, 0.5455], ["Ga", 0.4994, 0.3327, 0.5464], ["Ga", 0.6676, 0.6666, 0.5461], ["Ga", 0.835, 0.0002, 0.5473], ["Ga", 0.6671, 0.1666, 0.5466], ["Ga", 0.8328, 0.4993, 0.5473], ["Ga", 0.9999, 0.8349, 0.547], ["Ga", 0.0002, 0.3348, 0.547], ["N", 0.0, 0.5, 0.5326], ["N", 0.1667, 0.8333, 0.5326], ["N", 0.0, 0.0, 0.5326], ["N", 0.1667, 0.3333, 0.5326], ["N", 0.3333, 0.6667, 0.5326], ["N", 0.3333, 0.1667, 0.5326], ["N", 0.5, 0.5, 0.5326], ["N", 0.6667, 0.8333, 0.5326], ["N", 0.5, 0.0, 0.5326], ["N", 0.6667, 0.3333, 0.5326], ["N", 0.8333, 0.6667, 0.5326], ["N", 0.8333, 0.1667, 0.5326], ["Ga", 0.0, 0.5, 0.4906], ["Ga", 0.1667, 0.8333, 0.4906], ["Ga", 0.0, 0.0, 0.4906], ["Ga", 0.1667, 0.3333, 0.4906], ["Ga", 0.3333, 0.6667, 0.4906], ["Ga", 0.3333, 0.1667, 0.4906], ["Ga", 0.5, 0.5, 0.4906], ["Ga", 0.6667, 0.8333, 0.4906], ["Ga", 0.5, 0.0, 0.4906], ["Ga", 0.6667, 0.3333, 0.4906], ["Ga", 0.8333, 0.6667, 0.4906], ["Ga", 0.8333, 0.1667, 0.4906], ["N", 0.1667, 0.6667, 0.4769], ["N", 0.3333, 1.0, 0.4769], ["N", 0.1667, 0.1667, 0.4769], ["N", 0.3333, 0.5, 0.4769], ["N", 0.5, 0.8333, 0.4769], ["N", 0.5, 0.3333, 0.4769], ["N", 0.6667, 0.6667, 0.4769], ["N", 0.8333, 1.0, 0.4769], ["N", 0.6667, 0.1667, 0.4769], ["N", 0.8333, 0.5, 0.4769], ["N", 0.0, 0.8333, 0.4769], ["N", 1.0, 0.3333, 0.4769], ["Ga", 0.1667, 0.6667, 0.4349], ["Ga", 0.3333, 1.0, 0.4349], ["Ga", 0.1667, 0.1667, 0.4349], ["Ga", 0.3333, 0.5, 0.4349], ["Ga", 0.5, 0.8333, 0.4349], ["Ga", 0.5, 0.3333, 0.4349], ["Ga", 0.6667, 0.6667, 0.4349], ["Ga", 0.8333, 1.0, 0.4349], ["Ga", 0.6667, 0.1667, 0.4349], ["Ga", 0.8333, 0.5, 0.4349], ["Ga", 0.0, 0.8333, 0.4349], ["Ga", 1.0, 0.3333, 0.4349], ["N", 0.0, 0.5, 0.4211], ["N", 0.1667, 0.8333, 0.4211], ["N", 0.0, 0.0, 0.4211], ["N", 0.1667, 0.3333, 0.4211], ["N", 0.3333, 0.6667, 0.4211], ["N", 0.3333, 0.1667, 0.4211], ["N", 0.5, 0.5, 0.4211], ["N", 0.6667, 0.8333, 0.4211], ["N", 0.5, 0.0, 0.4211], ["N", 0.6667, 0.3333, 0.4211], ["N", 0.8333, 0.6667, 0.4211], ["N", 0.8333, 0.1667, 0.4211], ["Ga", 0.0, 0.5, 0.3792], ["Ga", 0.1667, 0.8333, 0.3792], ["Ga", 0.0, 0.0, 0.3792], ["Ga", 0.1667, 0.3333, 0.3792], ["Ga", 0.3333, 0.6667, 0.3792], ["Ga", 0.3333, 0.1667, 0.3792], ["Ga", 0.5, 0.5, 0.3792], ["Ga", 0.6667, 0.8333, 0.3792], ["Ga", 0.5, 0.0, 0.3792], ["Ga", 0.6667, 0.3333, 0.3792], ["Ga", 0.8333, 0.6667, 0.3792], ["Ga", 0.8333, 0.1667, 0.3792], ["N", 0.1667, 0.6667, 0.3654], ["N", 0.3333, 1.0, 0.3654], ["N", 0.1667, 0.1667, 0.3654], ["N", 0.3333, 0.5, 0.3654], ["N", 0.5, 0.8333, 0.3654], ["N", 0.5, 0.3333, 0.3654], ["N", 0.6667, 0.6667, 0.3654], ["N", 0.8333, 1.0, 0.3654], ["N", 0.6667, 0.1667, 0.3654], ["N", 0.8333, 0.5, 0.3654], ["N", 0.0, 0.8333, 0.3654], ["N", 1.0, 0.3333, 0.3654], ["H", 0.3333, 1.0, 0.3435], ["H", 0.1667, 0.1667, 0.3435], ["H", 0.3333, 0.5, 0.3435], ["H", 0.5, 0.8333, 0.3435], ["H", 0.6667, 0.6667, 0.3435], ["H", 0.6667, 0.1667, 0.3435], ["H", 0.8333, 0.5, 0.3435], ["H", 0.0, 0.8333, 0.3435], ["H", 1.0, 0.3333, 0.3435], ["Ga", 0.0001, 0.4979, 0.9999], ["Ga", 0.1696, 0.8388, 0.0053], ["Ga", 0.0051, 0.0084, 0.0003], ["Ga", 0.167, 0.3357, 0.9971], ["Ga", 0.3402, 0.674, 0.9997], ["Ga", 0.3345, 0.1752, 0.0046], ["Ga", 0.5047, 0.5028, 0.0057], ["Ga", 0.6686, 0.8393, 0.9997], ["Ga", 0.4996, 0.0072, 0.9973], ["Ga", 0.6746, 0.3348, 0.003], ["Ga", 0.8513, 0.6773, 0.9965], ["Ga", 0.8369, 0.1679, 0.999], ["N", 0.1699, 0.67, 0.0126], ["N", 0.3358, 0.0066, 0.0146], ["N", 0.1677, 0.1738, 0.015], ["N", 0.336, 0.5029, 0.0129], ["N", 0.5041, 0.8419, 0.0135], ["N", 0.5072, 0.3397, 0.0162], ["N", 0.676, 0.6719, 0.0107], ["N", 0.8348, 0.9997, 0.0138], ["N", 0.6691, 0.1633, 0.0143], ["N", 0.8376, 0.5083, 0.0133], ["N", 0.0052, 0.8418, 0.0148], ["N", 0.0033, 0.3334, 0.0143], ["Ga", 0.1667, 0.6656, 0.0558], ["Ga", 0.3353, 0.0012, 0.0567], ["Ga", 0.1654, 0.1678, 0.0562], ["Ga", 0.3314, 0.4992, 0.0557], ["Ga", 0.5011, 0.8354, 0.0553], ["Ga", 0.5014, 0.3338, 0.0576], ["Ga", 0.6701, 0.6692, 0.0554], ["Ga", 0.8336, 0.0007, 0.0555], ["Ga", 0.6672, 0.1647, 0.0557], ["Ga", 0.8344, 0.5018, 0.0554], ["Ga", 0.9995, 0.8346, 0.0564], ["Ga", 0.0002, 0.3323, 0.0554], ["N", 0.0, 0.5, 0.0695], ["N", 0.1667, 0.8333, 0.0695], ["N", 0.0, 0.0, 0.0695], ["N", 0.1667, 0.3333, 0.0695], ["N", 0.3333, 0.6667, 0.0695], ["N", 0.3333, 0.1667, 0.0695], ["N", 0.5, 0.5, 0.0695], ["N", 0.6667, 0.8333, 0.0695], ["N", 0.5, 0.0, 0.0695], ["N", 0.6667, 0.3333, 0.0695], ["N", 0.8333, 0.6667, 0.0695], ["N", 0.8333, 0.1667, 0.0695], ["Ga", 0.0, 0.5, 0.1115], ["Ga", 0.1667, 0.8333, 0.1115], ["Ga", 0.0, 0.0, 0.1115], ["Ga", 0.1667, 0.3333, 0.1115], ["Ga", 0.3333, 0.6667, 0.1115], ["Ga", 0.3333, 0.1667, 0.1115], ["Ga", 0.5, 0.5, 0.1115], ["Ga", 0.6667, 0.8333, 0.1115], ["Ga", 0.5, 0.0, 0.1115], ["Ga", 0.6667, 0.3333, 0.1115], ["Ga", 0.8333, 0.6667, 0.1115], ["Ga", 0.8333, 0.1667, 0.1115], ["N", 0.1667, 0.6667, 0.1252], ["N", 0.3333, 1.0, 0.1252], ["N", 0.1667, 0.1667, 0.1252], ["N", 0.3333, 0.5, 0.1252], ["N", 0.5, 0.8333, 0.1252], ["N", 0.5, 0.3333, 0.1252], ["N", 0.6667, 0.6667, 0.1252], ["N", 0.8333, 1.0, 0.1252], ["N", 0.6667, 0.1667, 0.1252], ["N", 0.8333, 0.5, 0.1252], ["N", 0.0, 0.8333, 0.1252], ["N", 1.0, 0.3333, 0.1252], ["Ga", 0.1667, 0.6667, 0.1672], ["Ga", 0.3333, 1.0, 0.1672], ["Ga", 0.1667, 0.1667, 0.1672], ["Ga", 0.3333, 0.5, 0.1672], ["Ga", 0.5, 0.8333, 0.1672], ["Ga", 0.5, 0.3333, 0.1672], ["Ga", 0.6667, 0.6667, 0.1672], ["Ga", 0.8333, 1.0, 0.1672], ["Ga", 0.6667, 0.1667, 0.1672], ["Ga", 0.8333, 0.5, 0.1672], ["Ga", 0.0, 0.8333, 0.1672], ["Ga", 1.0, 0.3333, 0.1672], ["N", 0.0, 0.5, 0.1809], ["N", 0.1667, 0.8333, 0.1809], ["N", 0.0, 0.0, 0.1809], ["N", 0.1667, 0.3333, 0.1809], ["N", 0.3333, 0.6667, 0.1809], ["N", 0.3333, 0.1667, 0.1809], ["N", 0.5, 0.5, 0.1809], ["N", 0.6667, 0.8333, 0.1809], ["N", 0.5, 0.0, 0.1809], ["N", 0.6667, 0.3333, 0.1809], ["N", 0.8333, 0.6667, 0.1809], ["N", 0.8333, 0.1667, 0.1809], ["Ga", 0.0, 0.5, 0.2229], ["Ga", 0.1667, 0.8333, 0.2229], ["Ga", 0.0, 0.0, 0.2229], ["Ga", 0.1667, 0.3333, 0.2229], ["Ga", 0.3333, 0.6667, 0.2229], ["Ga", 0.3333, 0.1667, 0.2229], ["Ga", 0.5, 0.5, 0.2229], ["Ga", 0.6667, 0.8333, 0.2229], ["Ga", 0.5, 0.0, 0.2229], ["Ga", 0.6667, 0.3333, 0.2229], ["Ga", 0.8333, 0.6667, 0.2229], ["Ga", 0.8333, 0.1667, 0.2229], ["N", 0.1667, 0.6667, 0.2367], ["N", 0.3333, 1.0, 0.2367], ["N", 0.1667, 0.1667, 0.2367], ["N", 0.3333, 0.5, 0.2367], ["N", 0.5, 0.8333, 0.2367], ["N", 0.5, 0.3333, 0.2367], ["N", 0.6667, 0.6667, 0.2367], ["N", 0.8333, 1.0, 0.2367], ["N", 0.6667, 0.1667, 0.2367], ["N", 0.8333, 0.5, 0.2367], ["N", 0.0, 0.8333, 0.2367], ["N", 1.0, 0.3333, 0.2367], ["H", 0.3333, 1.0, 0.2586], ["H", 0.1667, 0.1667, 0.2586], ["H", 0.3333, 0.5, 0.2586], ["H", 0.5, 0.8333, 0.2586], ["H", 0.6667, 0.6667, 0.2586], ["H", 0.6667, 0.1667, 0.2586], ["H", 0.8333, 0.5, 0.2586], ["H", 0.0, 0.8333, 0.2586], ["H", 1.0, 0.3333, 0.2586], ["O", 0.3563, 0.9418, 0.9021], ["O", 0.6385, 0.2867, 0.7062], ["O", 0.9398, 0.8845, 0.9159], ["O", 0.6057, 0.9443, 0.8093], ["O", 0.9847, 0.5307, 0.6445], ["Hf", 0.7054, 0.983, 0.8493], ["O", 0.8207, 0.2466, 0.9086], ["O", 0.1635, 0.7943, 0.6458], ["O", 0.553, 0.6278, 0.827], ["Si", 0.3145, 0.7961, 0.6534], ["O", 0.5114, 0.5153, 0.6392], ["O", 0.1897, 0.9542, 0.9429], ["O", 0.8439, 0.1275, 0.7768], ["Si", 0.8517, 0.4107, 0.7772], ["O", 0.8106, 0.8254, 0.6894], ["O", 0.9558, 0.7659, 0.7494], ["Hf", 0.8441, 0.0038, 0.9332], ["O", 0.9736, 0.4592, 0.9629], ["O", 0.7017, 0.1369, 0.7344], ["O", 0.2348, 0.0, 0.7771], ["O", 0.0471, 0.6461, 0.8596], ["O", 0.1118, 0.2122, 0.8658], ["O", 0.8395, 0.1487, 0.9599], ["Hf", 0.1862, 0.1735, 0.9336], ["O", 0.1616, 0.331, 0.9577], ["Si", 0.5065, 0.4895, 0.9151], ["O", 0.456, 0.017, 0.7496], ["Hf", 0.9884, 0.3408, 0.9341], ["O", 0.0185, 0.171, 0.9171], ["O", 0.672, 0.048, 0.6796], ["O", 0.3021, 0.7989, 0.7798], ["O", 0.47, 0.6142, 0.6879], ["O", 0.7961, 0.7437, 0.7964], ["Si", 0.292, 0.9108, 0.7597], ["O", 0.9384, 0.7322, 0.961], ["O", 0.2553, 0.869, 0.8408], ["O", 0.0002, 0.9787, 0.6465], ["O", 0.0029, 0.6968, 0.6927], ["O", 0.4974, 0.6206, 0.9253], ["Si", 0.81, 0.2909, 0.876], ["O", 0.9337, 0.0981, 0.6872], ["O", 0.2727, 0.6908, 0.8893], ["O", 0.3519, 0.2303, 0.9667], ["O", 0.1262, 0.2633, 0.7889], ["O", 0.0254, 0.8732, 0.8558], ["Si", 0.3891, 0.545, 0.8205], ["O", 0.5149, 0.3372, 0.8562], ["Hf", 0.9787, 0.0014, 0.8739], ["Si", 0.1965, 0.4045, 0.7248], ["Hf", 0.3417, 0.4071, 0.6661], ["O", 0.8587, 0.4094, 0.7422], ["O", 0.6224, 0.2697, 0.967], ["Hf", 0.3887, 0.8427, 0.8187], ["O", 0.4304, 0.3089, 0.6841], ["O", 0.7093, 0.2816, 0.7889], ["Si", 0.9538, 0.9661, 0.68], ["O", 0.3231, 0.6736, 0.6377], ["Si", 0.2959, 0.3377, 0.7758], ["O", 0.6619, 0.8405, 0.9586], ["Si", 0.0872, 0.7864, 0.8405], ["Si", 0.9164, 0.7154, 0.7831], ["Si", 0.5071, 0.7514, 0.9415], ["Hf", 0.6663, 0.6778, 0.6665], ["Si", 0.404, 0.6902, 0.7076], ["O", 0.3713, 0.4956, 0.7872], ["O", 0.4015, 0.0461, 0.6871], ["Hf", 0.5291, 0.9975, 0.7092], ["O", 0.2865, 0.3456, 0.7416], ["Si", 0.4113, 0.8397, 0.8909], ["O", 0.2683, 0.1186, 0.8309], ["Si", 0.5914, 0.3511, 0.6801], ["Si", 0.3393, 0.112, 0.8013], ["Si", 0.9909, 0.2625, 0.7718], ["Si", 0.3555, 0.0024, 0.933], ["Si", 0.6647, 0.4634, 0.8657], ["O", 0.2105, 0.3206, 0.6363], ["O", 0.4259, 0.9738, 0.9605], ["O", 0.77, 0.8332, 0.8487], ["O", 0.1871, 0.3731, 0.6918], ["O", 0.3797, 0.262, 0.786], ["O", 0.4942, 0.8729, 0.8611], ["O", 0.9096, 0.093, 0.8365], ["O", 0.2937, 0.4027, 0.8393], ["O", 0.3746, 0.6934, 0.9619], ["O", 0.7636, 0.4083, 0.878], ["O", 0.58, 0.2511, 0.6498], ["Hf", 0.6347, 0.0883, 0.7783], ["O", 0.0448, 0.3203, 0.74], ["O", 0.6689, 0.8112, 0.6392], ["O", 0.1907, 0.0907, 0.895], ["O", 0.6991, 0.1527, 0.859], ["O", 0.5199, 0.8564, 0.9164], ["O", 0.0403, 0.7671, 0.8068], ["O", 0.5631, 0.4457, 0.9439], ["O", 0.352, 0.7836, 0.6867], ["O", 0.2766, 0.5761, 0.7271], ["O", 0.0555, 0.4865, 0.905], ["O", 0.6947, 0.5132, 0.678], ["Si", 0.7784, 0.2906, 0.7185], ["O", 0.8643, 0.1943, 0.6406], ["Si", 0.0248, 0.8187, 0.9328], ["O", 0.8531, 0.5494, 0.785], ["Si", 0.0483, 0.8152, 0.7191], ["O", 0.461, 0.0699, 0.8048], ["O", 0.3084, 0.1148, 0.6384], ["O", 0.0648, 0.7263, 0.9127], ["O", 0.6275, 0.5404, 0.8916], ["O", 0.9827, 0.39, 0.7897], ["Si", 0.5054, 0.2825, 0.9502], ["Hf", 0.0585, 0.292, 0.8347], ["Hf", 0.3112, 0.2433, 0.8645], ["O", 0.4409, 0.1699, 0.9246], ["O", 0.3221, 0.642, 0.8248], ["O", 0.2012, 0.848, 0.7305], ["O", 0.0615, 0.9534, 0.7033], ["O", 0.5191, 0.8224, 0.7249], ["O", 0.9525, 0.3539, 0.8563], ["O", 0.7514, 0.5825, 0.8418], ["Si", 0.8375, 0.1563, 0.6737], ["O", 0.4316, 0.9581, 0.6397], ["O", 0.8748, 0.2976, 0.6922], ["Si", 0.9923, 0.6683, 0.6581], ["O", 0.3551, 0.355, 0.9073], ["Si", 0.4249, 0.1002, 0.6551], ["Si", 0.7218, 0.7004, 0.8281], ["Si", 0.1053, 0.6351, 0.891], ["O", 0.7926, 0.9816, 0.8915], ["O", 0.0146, 0.033, 0.9615], ["O", 0.8731, 0.693, 0.6423]]}, "structure_after_r2scan": {"lattice_angstrom": [[9.567, 5.524, 0.0], [-9.567, 5.524, 0.0], [0.0, 0.0, 46.601]], "sites_fractional": [["Ga", 0.9965, 0.4969, 0.6055], ["Ga", 0.1643, 0.8296, 0.6009], ["Ga", 0.9974, 0.9962, 0.6071], ["Ga", 0.1657, 0.3285, 0.6003], ["Ga", 0.3303, 0.6604, 0.5988], ["Ga", 0.3227, 0.1599, 0.6009], ["Ga", 0.499, 0.4999, 0.6007], ["Ga", 0.667, 0.8288, 0.6017], ["Ga", 0.4933, 0.9892, 0.5992], ["Ga", 0.6563, 0.3233, 0.6028], ["Ga", 0.8349, 0.6651, 0.6026], ["Ga", 0.8355, 0.1639, 0.6031], ["N", 0.1602, 0.6617, 0.588], ["N", 0.3293, 0.9938, 0.5869], ["N", 0.1573, 0.1559, 0.5876], ["N", 0.3331, 0.4976, 0.5864], ["N", 0.5002, 0.8289, 0.5871], ["N", 0.4947, 0.3271, 0.5888], ["N", 0.6701, 0.663, 0.5874], ["N", 0.8348, 0.9981, 0.5892], ["N", 0.6626, 0.1608, 0.59], ["N", 0.8256, 0.4906, 0.5904], ["N", 0.0004, 0.8328, 0.5892], ["N", 0.9996, 0.3353, 0.5891], ["Ga", 0.1648, 0.6657, 0.5464], ["Ga", 0.3321, 0.999, 0.5456], ["Ga", 0.1643, 0.1641, 0.5465], ["Ga", 0.3334, 0.4994, 0.5455], ["Ga", 0.5009, 0.8327, 0.5457], ["Ga", 0.4995, 0.3327, 0.5466], ["Ga", 0.6677, 0.6665, 0.5463], ["Ga", 0.8349, 1.0, 0.5474], ["Ga", 0.667, 0.1665, 0.5468], ["Ga", 0.8327, 0.499, 0.5474], ["Ga", 0.0001, 0.8347, 0.5471], ["Ga", 0.0003, 0.3347, 0.5471], ["N", 0.0, 0.5, 0.5326], ["N", 0.1667, 0.8333, 0.5326], ["N", 0.0, 0.0, 0.5326], ["N", 0.1667, 0.3333, 0.5326], ["N", 0.3333, 0.6667, 0.5326], ["N", 0.3333, 0.1667, 0.5326], ["N", 0.5, 0.5, 0.5326], ["N", 0.6667, 0.8333, 0.5326], ["N", 0.5, 0.0, 0.5326], ["N", 0.6667, 0.3333, 0.5326], ["N", 0.8333, 0.6667, 0.5326], ["N", 0.8333, 0.1667, 0.5326], ["Ga", 0.0, 0.5, 0.4906], ["Ga", 0.1667, 0.8333, 0.4906], ["Ga", 0.0, 0.0, 0.4906], ["Ga", 0.1667, 0.3333, 0.4906], ["Ga", 0.3333, 0.6667, 0.4906], ["Ga", 0.3333, 0.1667, 0.4906], ["Ga", 0.5, 0.5, 0.4906], ["Ga", 0.6667, 0.8333, 0.4906], ["Ga", 0.5, 0.0, 0.4906], ["Ga", 0.6667, 0.3333, 0.4906], ["Ga", 0.8333, 0.6667, 0.4906], ["Ga", 0.8333, 0.1667, 0.4906], ["N", 0.1667, 0.6667, 0.4769], ["N", 0.3333, 1.0, 0.4769], ["N", 0.1667, 0.1667, 0.4769], ["N", 0.3333, 0.5, 0.4769], ["N", 0.5, 0.8333, 0.4769], ["N", 0.5, 0.3333, 0.4769], ["N", 0.6667, 0.6667, 0.4769], ["N", 0.8333, 1.0, 0.4769], ["N", 0.6667, 0.1667, 0.4769], ["N", 0.8333, 0.5, 0.4769], ["N", 0.0, 0.8333, 0.4769], ["N", 1.0, 0.3333, 0.4769], ["Ga", 0.1667, 0.6667, 0.4349], ["Ga", 0.3333, 1.0, 0.4349], ["Ga", 0.1667, 0.1667, 0.4349], ["Ga", 0.3333, 0.5, 0.4349], ["Ga", 0.5, 0.8333, 0.4349], ["Ga", 0.5, 0.3333, 0.4349], ["Ga", 0.6667, 0.6667, 0.4349], ["Ga", 0.8333, 1.0, 0.4349], ["Ga", 0.6667, 0.1667, 0.4349], ["Ga", 0.8333, 0.5, 0.4349], ["Ga", 0.0, 0.8333, 0.4349], ["Ga", 1.0, 0.3333, 0.4349], ["N", 0.0, 0.5, 0.4211], ["N", 0.1667, 0.8333, 0.4211], ["N", 0.0, 0.0, 0.4211], ["N", 0.1667, 0.3333, 0.4211], ["N", 0.3333, 0.6667, 0.4211], ["N", 0.3333, 0.1667, 0.4211], ["N", 0.5, 0.5, 0.4211], ["N", 0.6667, 0.8333, 0.4211], ["N", 0.5, 0.0, 0.4211], ["N", 0.6667, 0.3333, 0.4211], ["N", 0.8333, 0.6667, 0.4211], ["N", 0.8333, 0.1667, 0.4211], ["Ga", 0.0, 0.5, 0.3792], ["Ga", 0.1667, 0.8333, 0.3792], ["Ga", 0.0, 0.0, 0.3792], ["Ga", 0.1667, 0.3333, 0.3792], ["Ga", 0.3333, 0.6667, 0.3792], ["Ga", 0.3333, 0.1667, 0.3792], ["Ga", 0.5, 0.5, 0.3792], ["Ga", 0.6667, 0.8333, 0.3792], ["Ga", 0.5, 0.0, 0.3792], ["Ga", 0.6667, 0.3333, 0.3792], ["Ga", 0.8333, 0.6667, 0.3792], ["Ga", 0.8333, 0.1667, 0.3792], ["N", 0.1667, 0.6667, 0.3654], ["N", 0.3333, 1.0, 0.3654], ["N", 0.1667, 0.1667, 0.3654], ["N", 0.3333, 0.5, 0.3654], ["N", 0.5, 0.8333, 0.3654], ["N", 0.5, 0.3333, 0.3654], ["N", 0.6667, 0.6667, 0.3654], ["N", 0.8333, 1.0, 0.3654], ["N", 0.6667, 0.1667, 0.3654], ["N", 0.8333, 0.5, 0.3654], ["N", 0.0, 0.8333, 0.3654], ["N", 1.0, 0.3333, 0.3654], ["H", 0.3333, 1.0, 0.3435], ["H", 0.1667, 0.1667, 0.3435], ["H", 0.3333, 0.5, 0.3435], ["H", 0.5, 0.8333, 0.3435], ["H", 0.6667, 0.6667, 0.3435], ["H", 0.6667, 0.1667, 0.3435], ["H", 0.8333, 0.5, 0.3435], ["H", 0.0, 0.8333, 0.3435], ["H", 1.0, 0.3333, 0.3435], ["Ga", 0.9982, 0.4967, 0.9991], ["Ga", 0.168, 0.8388, 0.0038], ["Ga", 0.0037, 0.008, 1.0], ["Ga", 0.1654, 0.3352, 0.9968], ["Ga", 0.3389, 0.6732, 0.9995], ["Ga", 0.3331, 0.1747, 0.0043], ["Ga", 0.5037, 0.5021, 0.0048], ["Ga", 0.6671, 0.8385, 0.9994], ["Ga", 0.4977, 0.0067, 0.9972], ["Ga", 0.6736, 0.3347, 0.0025], ["Ga", 0.8506, 0.6774, 0.9966], ["Ga", 0.8354, 0.1673, 0.9984], ["N", 0.1684, 0.6697, 0.0122], ["N", 0.334, 0.006, 0.0144], ["N", 0.1666, 0.1736, 0.0149], ["N", 0.3354, 0.5026, 0.0128], ["N", 0.5028, 0.8418, 0.0133], ["N", 0.5061, 0.3392, 0.0161], ["N", 0.6749, 0.6715, 0.0109], ["N", 0.8332, 0.9992, 0.0137], ["N", 0.6679, 0.1634, 0.014], ["N", 0.8364, 0.5078, 0.0133], ["N", 0.0047, 0.842, 0.0148], ["N", 0.0018, 0.3326, 0.014], ["Ga", 0.1664, 0.6658, 0.0554], ["Ga", 0.3346, 0.0008, 0.0563], ["Ga", 0.1652, 0.1678, 0.056], ["Ga", 0.3314, 0.499, 0.0554], ["Ga", 0.5009, 0.8355, 0.0551], ["Ga", 0.5014, 0.3339, 0.0573], ["Ga", 0.6698, 0.6689, 0.0551], ["Ga", 0.8334, 0.0007, 0.0552], ["Ga", 0.6671, 0.1647, 0.0554], ["Ga", 0.8342, 0.5018, 0.0552], ["Ga", 0.9998, 0.8348, 0.0562], ["Ga", 1.0, 0.3322, 0.0551], ["N", 0.0, 0.5, 0.0695], ["N", 0.1667, 0.8333, 0.0695], ["N", 0.0, 0.0, 0.0695], ["N", 0.1667, 0.3333, 0.0695], ["N", 0.3333, 0.6667, 0.0695], ["N", 0.3333, 0.1667, 0.0695], ["N", 0.5, 0.5, 0.0695], ["N", 0.6667, 0.8333, 0.0695], ["N", 0.5, 0.0, 0.0695], ["N", 0.6667, 0.3333, 0.0695], ["N", 0.8333, 0.6667, 0.0695], ["N", 0.8333, 0.1667, 0.0695], ["Ga", 0.0, 0.5, 0.1115], ["Ga", 0.1667, 0.8333, 0.1115], ["Ga", 0.0, 0.0, 0.1115], ["Ga", 0.1667, 0.3333, 0.1115], ["Ga", 0.3333, 0.6667, 0.1115], ["Ga", 0.3333, 0.1667, 0.1115], ["Ga", 0.5, 0.5, 0.1115], ["Ga", 0.6667, 0.8333, 0.1115], ["Ga", 0.5, 0.0, 0.1115], ["Ga", 0.6667, 0.3333, 0.1115], ["Ga", 0.8333, 0.6667, 0.1115], ["Ga", 0.8333, 0.1667, 0.1115], ["N", 0.1667, 0.6667, 0.1252], ["N", 0.3333, 1.0, 0.1252], ["N", 0.1667, 0.1667, 0.1252], ["N", 0.3333, 0.5, 0.1252], ["N", 0.5, 0.8333, 0.1252], ["N", 0.5, 0.3333, 0.1252], ["N", 0.6667, 0.6667, 0.1252], ["N", 0.8333, 1.0, 0.1252], ["N", 0.6667, 0.1667, 0.1252], ["N", 0.8333, 0.5, 0.1252], ["N", 0.0, 0.8333, 0.1252], ["N", 1.0, 0.3333, 0.1252], ["Ga", 0.1667, 0.6667, 0.1672], ["Ga", 0.3333, 1.0, 0.1672], ["Ga", 0.1667, 0.1667, 0.1672], ["Ga", 0.3333, 0.5, 0.1672], ["Ga", 0.5, 0.8333, 0.1672], ["Ga", 0.5, 0.3333, 0.1672], ["Ga", 0.6667, 0.6667, 0.1672], ["Ga", 0.8333, 1.0, 0.1672], ["Ga", 0.6667, 0.1667, 0.1672], ["Ga", 0.8333, 0.5, 0.1672], ["Ga", 0.0, 0.8333, 0.1672], ["Ga", 1.0, 0.3333, 0.1672], ["N", 0.0, 0.5, 0.1809], ["N", 0.1667, 0.8333, 0.1809], ["N", 0.0, 0.0, 0.1809], ["N", 0.1667, 0.3333, 0.1809], ["N", 0.3333, 0.6667, 0.1809], ["N", 0.3333, 0.1667, 0.1809], ["N", 0.5, 0.5, 0.1809], ["N", 0.6667, 0.8333, 0.1809], ["N", 0.5, 0.0, 0.1809], ["N", 0.6667, 0.3333, 0.1809], ["N", 0.8333, 0.6667, 0.1809], ["N", 0.8333, 0.1667, 0.1809], ["Ga", 0.0, 0.5, 0.2229], ["Ga", 0.1667, 0.8333, 0.2229], ["Ga", 0.0, 0.0, 0.2229], ["Ga", 0.1667, 0.3333, 0.2229], ["Ga", 0.3333, 0.6667, 0.2229], ["Ga", 0.3333, 0.1667, 0.2229], ["Ga", 0.5, 0.5, 0.2229], ["Ga", 0.6667, 0.8333, 0.2229], ["Ga", 0.5, 0.0, 0.2229], ["Ga", 0.6667, 0.3333, 0.2229], ["Ga", 0.8333, 0.6667, 0.2229], ["Ga", 0.8333, 0.1667, 0.2229], ["N", 0.1667, 0.6667, 0.2367], ["N", 0.3333, 1.0, 0.2367], ["N", 0.1667, 0.1667, 0.2367], ["N", 0.3333, 0.5, 0.2367], ["N", 0.5, 0.8333, 0.2367], ["N", 0.5, 0.3333, 0.2367], ["N", 0.6667, 0.6667, 0.2367], ["N", 0.8333, 1.0, 0.2367], ["N", 0.6667, 0.1667, 0.2367], ["N", 0.8333, 0.5, 0.2367], ["N", 0.0, 0.8333, 0.2367], ["N", 1.0, 0.3333, 0.2367], ["H", 0.3333, 1.0, 0.2586], ["H", 0.1667, 0.1667, 0.2586], ["H", 0.3333, 0.5, 0.2586], ["H", 0.5, 0.8333, 0.2586], ["H", 0.6667, 0.6667, 0.2586], ["H", 0.6667, 0.1667, 0.2586], ["H", 0.8333, 0.5, 0.2586], ["H", 0.0, 0.8333, 0.2586], ["H", 1.0, 0.3333, 0.2586], ["O", 0.3545, 0.9437, 0.9019], ["O", 0.6417, 0.2852, 0.7061], ["O", 0.9379, 0.8829, 0.9161], ["O", 0.6027, 0.9421, 0.8092], ["O", 0.9875, 0.5297, 0.6444], ["Hf", 0.7027, 0.9791, 0.8487], ["O", 0.8169, 0.244, 0.9076], ["O", 0.1652, 0.7928, 0.6458], ["O", 0.5512, 0.625, 0.8256], ["Si", 0.3162, 0.7951, 0.6537], ["O", 0.5126, 0.512, 0.6394], ["O", 0.1885, 0.954, 0.943], ["O", 0.8432, 0.1287, 0.7782], ["Si", 0.8555, 0.4135, 0.7766], ["O", 0.8144, 0.8224, 0.6888], ["O", 0.9594, 0.7715, 0.7492], ["Hf", 0.839, 0.9984, 0.9327], ["O", 0.963, 0.4524, 0.9626], ["O", 0.7028, 0.1343, 0.7348], ["O", 0.2365, 0.0035, 0.7766], ["O", 0.0448, 0.6465, 0.8599], ["O", 0.112, 0.2151, 0.8664], ["O", 0.8333, 0.1436, 0.9596], ["Hf", 0.1826, 0.1738, 0.9331], ["O", 0.1572, 0.3303, 0.9576], ["Si", 0.5048, 0.4903, 0.9147], ["O", 0.4573, 0.0152, 0.7499], ["Hf", 0.9819, 0.337, 0.9334], ["O", 0.0128, 0.1674, 0.9168], ["O", 0.6721, 0.0426, 0.6801], ["O", 0.2984, 0.7984, 0.7802], ["O", 0.4675, 0.6094, 0.6879], ["O", 0.7948, 0.7427, 0.7957], ["Si", 0.2926, 0.9117, 0.7598], ["O", 0.9405, 0.7325, 0.9615], ["O", 0.2543, 0.8694, 0.8411], ["O", 0.0026, 0.9775, 0.6459], ["O", 0.0053, 0.6958, 0.6927], ["O", 0.4955, 0.624, 0.9228], ["Si", 0.8081, 0.2891, 0.8749], ["O", 0.9351, 0.0947, 0.6868], ["O", 0.2716, 0.6914, 0.8896], ["O", 0.3482, 0.2297, 0.9665], ["O", 0.1246, 0.2601, 0.789], ["O", 0.0245, 0.8738, 0.8563], ["Si", 0.3867, 0.5446, 0.8199], ["O", 0.5126, 0.3371, 0.8556], ["Hf", 0.9772, 0.0021, 0.8736], ["Si", 0.1935, 0.3981, 0.7247], ["Hf", 0.3423, 0.4014, 0.6664], ["O", 0.8617, 0.409, 0.7417], ["O", 0.6202, 0.2729, 0.9665], ["Hf", 0.3867, 0.8426, 0.8188], ["O", 0.4339, 0.3048, 0.6838], ["O", 0.7119, 0.2856, 0.7883], ["Si", 0.9568, 0.9639, 0.6795], ["O", 0.3261, 0.6742, 0.6376], ["Si", 0.294, 0.3365, 0.776], ["O", 0.6578, 0.8348, 0.9585], ["Si", 0.0863, 0.7876, 0.8408], ["Si", 0.9186, 0.7187, 0.7829], ["Si", 0.5038, 0.7493, 0.9409], ["Hf", 0.6648, 0.6749, 0.6671], ["Si", 0.4009, 0.6846, 0.708], ["O", 0.3648, 0.4954, 0.7865], ["O", 0.4051, 0.0426, 0.6873], ["Hf", 0.5299, 0.9921, 0.71], ["O", 0.2844, 0.3406, 0.7417], ["Si", 0.4094, 0.841, 0.891], ["O", 0.2643, 0.1178, 0.8308], ["Si", 0.5957, 0.3496, 0.6801], ["Si", 0.3387, 0.1136, 0.8014], ["Si", 0.9905, 0.2613, 0.7721], ["Si", 0.3544, 0.0037, 0.9329], ["Si", 0.6628, 0.4619, 0.8651], ["O", 0.2134, 0.3203, 0.6361], ["O", 0.4231, 0.9729, 0.9605], ["O", 0.7669, 0.8309, 0.8479], ["O", 0.1866, 0.366, 0.6918], ["O", 0.381, 0.2647, 0.7864], ["O", 0.4935, 0.8732, 0.8615], ["O", 0.9104, 0.0912, 0.8372], ["O", 0.2934, 0.4014, 0.8387], ["O", 0.3719, 0.6873, 0.9617], ["O", 0.7614, 0.406, 0.877], ["O", 0.5839, 0.2492, 0.6497], ["Hf", 0.6352, 0.091, 0.779], ["O", 0.0417, 0.3129, 0.7399], ["O", 0.6682, 0.807, 0.6394], ["O", 0.189, 0.0904, 0.8951], ["O", 0.6996, 0.1516, 0.8574], ["O", 0.5171, 0.8594, 0.9171], ["O", 0.0397, 0.7706, 0.8071], ["O", 0.5566, 0.4485, 0.9446], ["O", 0.3503, 0.7786, 0.6868], ["O", 0.272, 0.5697, 0.7268], ["O", 0.0543, 0.486, 0.9051], ["O", 0.6976, 0.5116, 0.6774], ["Si", 0.78, 0.287, 0.7187], ["O", 0.8618, 0.1905, 0.6407], ["Si", 0.0243, 0.8187, 0.9329], ["O", 0.8587, 0.5536, 0.7836], ["Si", 0.0514, 0.816, 0.7189], ["O", 0.4607, 0.0719, 0.8051], ["O", 0.313, 0.115, 0.6386], ["O", 0.0646, 0.7259, 0.9132], ["O", 0.6271, 0.537, 0.8917], ["O", 0.986, 0.3924, 0.789], ["Si", 0.5018, 0.2845, 0.9501], ["Hf", 0.0578, 0.2901, 0.8348], ["Hf", 0.3099, 0.2434, 0.8642], ["O", 0.44, 0.1715, 0.9245], ["O", 0.3218, 0.6427, 0.8252], ["O", 0.2042, 0.8484, 0.7304], ["O", 0.0664, 0.953, 0.7022], ["O", 0.5173, 0.8157, 0.7252], ["O", 0.9525, 0.3544, 0.8557], ["O", 0.749, 0.581, 0.8413], ["Si", 0.837, 0.1518, 0.6739], ["O", 0.4327, 0.9561, 0.6397], ["O", 0.8752, 0.2934, 0.6922], ["Si", 0.994, 0.6666, 0.6582], ["O", 0.3538, 0.3549, 0.9072], ["Si", 0.4284, 0.0992, 0.6556], ["Si", 0.7195, 0.6983, 0.8272], ["Si", 0.1038, 0.6349, 0.8911], ["O", 0.7888, 0.9773, 0.8913], ["O", 0.0117, 0.0317, 0.9614], ["O", 0.8756, 0.6908, 0.642]]}, "definitions": "The barrier for holes is the channel's valence edge less the insulator's, and that for electrons is the insulator's conduction edge less the channel's. By our own rule, the glass's valence edge passes over one filled level for every 20 anions, which in oxides usually puts it 0.2 to 0.7 eV under the highest, and with nitrogen can put it further. Its conduction edge passes over up to as many empty levels that are spread over fewer than ten atoms.", "notes_on_the_results": {"known_limit": "Against 12 measured cases on GaN and SiC, ten of this method's conduction edges were within about 0.8 eV, as often high as low. MgO's was about 3 eV too low, and that of an oxide of Al and Ti 1.5 eV too high. So a change in the barrier for electrons between insulators was no better than predicting none. "}, "run_times": ["r²SCAN and HSE06 on the channel's crystal (4 atoms): 11 s on 16 vCPUs (Intel Xeon).", "melt, quench and vibrations of the glass with PET-MAD, 6 runs (111 atoms): 2,100 to 2,562 s each on 4 vCPUs (AMD EPYC).", "r²SCAN relaxation of the glass in the DFT code, 6 runs (111 atoms): 136 to 384 s each on 16 vCPUs (AMD EPYC, Intel Xeon).", "levels of the glass in the DFT code, once with HSE06 and twice with dielectric-dependent PBE0, 6 runs (111 atoms): 381 to 595 s each on 16 vCPUs (AMD EPYC, Intel Xeon).", "melt and quench of the insulator on the channel with PET-MAD, 10 runs (297 atoms): 703 to 1,660 s each on 16 vCPUs (AMD EPYC, Intel Xeon).", "r²SCAN relaxation of the stack in the DFT code, 10 runs (387 atoms): 395 to 1,138 s each on 16 vCPUs (AMD EPYC, Intel Xeon)."]}